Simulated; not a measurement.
{"material": "amorphous SiO₂/largely crystalline HfO₂ with an oxide layer of 50% Ga and 50% Y", "family": "dipole layers between amorphous silica and largely crystalline hafnia", "design": {"dopant": "Ga", "codopant": "Y", "share": 50}, "added_cations_1e14_per_cm2": {"Ga": 3.63, "Y": 3.63}, "method": "Learned potentials made this structure. NEP89 quenched the two films, and PET-MAD relaxed them, and then, with every mass set to 25 u, melted the middle of the stack at 5000 K, held it at 3200 K for 4.5 ps, cooled it to 1400 K in 9 ps and then to 100 K, and relaxed it. r²SCAN at 500 eV (PAW, Γ point, dipole correction) then relaxed it for up to 12 steps, towards 0.12 eV/Å. Atoms tagged 0 stayed where the potentials put them, and those tagged 2 moved as one body. The undoped stacks' and crystalline oxides' values were calculated beforehand in the DFT code, with the same PAW files. A threshold shift is the vacuum step of a blank, which is the same stack with a layer of HfO₂, less this stack's.", "check_against_measurements": "This method missed its check: for six elements, differences between mean shifts were 0.32 V off, where 0.25 was allowed and predicting no change gives 0.44. That supports a large change's direction, and not its size. The other quantities are unchecked. No measured shift was compared for Ga. Measured with Y alone, in other stacks: −0.14 V for 0.1 nm of its oxide, and −0.22 V for 0.7 nm (Zheng et al., IEEE Transactions on Electron Devices, 2022).", "limits": "There is no silicon channel, gate metal or fixed charge, and the layer was put at the interface by hand. The potentials have no explicit long-range electrostatics. PET-MAD's energies favour large dipoles more than r²SCAN's do, so it probably exaggerates differences between layers. The slab's free faces can set its gap. The melt's height is fixed by an assumed volume for each oxide, which the added thickness mostly repeats.", "note": "This is one small glass. Its step scatters from glass to glass by 0.6 to 1.2 V, depending on the layer, so only the mean of many is a prediction. A state's shares are as the DFT code divides it among the atoms, and another division would give other shares.", "zero_of_the_shifts": "The blank only adds HfO₂ to HfO₂, which should shift nothing, yet its vacuum step lies 0.26 ± 0.05 V from that of the stack with no layer, for an unknown cause. So the zero of these shifts is unsure by about that much, and those from the blank were mostly more negative than the measured ones. This layer's mean shift is negative from the blank and positive from the stack with no layer, so the calculation doesn't show which way it moves a threshold.", "threshold_shift_of_all_cells_V": {"mean": -0.249, "standard_error": 0.071, "cells": 126, "mean_from_the_stack_with_no_layer": 0.009}, "r2SCAN": {"vacuum_step_hafnia_less_silica_eV": -0.63, "slab_gap_eV": 4.14, "highest_filled_state_shares": {"O": 0.95, "Si": 0.0, "Hf": 0.04, "Ga": 0.0, "Y": 0.0}, "lowest_empty_state_shares": {"O": 0.47, "Si": 0.01, "Hf": 0.33, "Ga": 0.14, "Y": 0.04}, "threshold_shift_V": -0.955, "largest_force_left_eV_per_angstrom": 0.119, "dopants": {"Ga": {"effective_coordination_number": 4.29, "oxygen_bond_angstrom": 1.907, "share_of_its_oxygens_on_Si": 0.24, "share_of_its_oxygens_on_Hf": 0.71}, "Y": {"effective_coordination_number": 5.54, "oxygen_bond_angstrom": 2.28, "share_of_its_oxygens_on_Si": 0.26, "share_of_its_oxygens_on_Hf": 0.68}}, "Si_O_Si_bridges": 45, "oxygens_on_one_Si": 6, "O_O_bonds": 0}, "structure_from_the_learned_potentials": {"cell_angstrom": [10.5, 10.5, 29.0], "elements": "O O Si O O O O Si O O O Si O O O Si O Si Si O O O O O O O Si O Si Si O O O Si O O Si O Si O Si O O O O Si O O Si O Si O O O O Si O O Si O O Si Si O O Si Si O Si Si O O O Hf O Hf O Hf Hf Hf Hf Hf O O O O O Hf O O O O O O O Hf O Hf O Hf O Hf O O Hf O Hf O Hf O O O Hf O O O O Hf O O O O O Hf O Hf Hf O O O Hf O Hf O O O O Hf O Hf O O O O O O Ga O Y O O O O O O O Ga Y O Ga O Y Ga Y", "tags": "01110110011110011111010011011001010100000110011000001100011110110000110111122212122222121112121122212221112212111122212212121121121111112222212111111111111111111111", "positions_angstrom": [[8.967, 6.445, 8.381], [10.11, 10.389, 12.848], [2.187, 2.962, 11.964], [5.06, 6.756, 9.955], [9.405, 0.626, 8.267], [8.585, 6.325, 12.682], [9.341, 5.024, 10.509], [9.169, 3.607, 6.512], [5.308, 5.463, 5.553], [4.626, 5.038, 11.886], [7.926, 8.934, 12.756], [7.63, 7.497, 12.096], [3.698, 7.771, 11.895], [7.286, 8.563, 8.144], [1.901, 3.538, 7.794], [0.908, 0.324, 11.997], [8.458, 0.218, 10.845], [2.034, 4.37, 9.188], [9.612, 10.411, 9.7], [2.911, 9.428, 9.903], [4.008, 9.13, 7.634], [3.632, 4.698, 9.314], [6.119, 5.39, 7.986], [0.86, 5.498, 9.054], [4.709, 10.329, 11.558], [7.886, 0.988, 13.503], [3.455, 10.267, 8.629], [7.082, 4.546, 11.552], [3.41, 9.312, 11.442], [6.698, 5.622, 6.434], [3.082, 10.198, 5.472], [0.51, 0.351, 10.42], [2.336, 0.606, 7.805], [8.508, 10.417, 12.467], [7.866, 4.524, 6.087], [1.075, 1.88, 12.553], [9.377, 0.523, 6.64], [7.292, 7.122, 6.078], [1.704, 3.716, 6.191], [3.676, 7.601, 5.338], [1.979, 0.696, 6.21], [2.166, 9.877, 12.325], [6.069, 7.159, 12.519], [3.804, 6.419, 7.518], [4.608, 0.813, 9.152], [2.904, 4.568, 14.714], [5.674, 2.501, 10.956], [8.884, 2.026, 6.188], [8.414, 7.812, 9.055], [9.402, 3.874, 8.097], [4.685, 5.792, 8.709], [0.396, 0.261, 6.062], [1.652, 3.697, 10.629], [2.493, 3.901, 13.248], [2.661, 4.949, 5.628], [9.754, 5.168, 9.002], [0.123, 4.007, 5.83], [9.348, 3.707, 12.696], [5.749, 3.783, 12.009], [3.581, 6.097, 14.65], [7.721, 7.523, 10.493], [7.172, 8.71, 6.51], [8.622, 4.848, 11.919], [3.288, 1.937, 11.381], [8.358, 9.813, 6.142], [4.127, 9.036, 6.017], [3.829, 6.07, 5.935], [2.122, 2.226, 5.634], [4.832, 6.624, 11.557], [4.64, 1.283, 10.748], [5.762, 9.239, 5.845], [9.648, 8.819, 9.371], [7.612, 0.556, 17.671], [7.097, 2.754, 18.304], [3.892, 3.579, 15.549], [3.813, 9.223, 22.127], [0.311, 5.342, 23.607], [2.06, 1.387, 23.231], [3.776, 8.069, 18.382], [7.308, 3.979, 22.137], [5.633, 5.56, 19.408], [2.061, 6.639, 23.235], [9.051, 5.389, 21.656], [7.313, 7.787, 23.662], [9.049, 0.139, 21.644], [0.311, 7.785, 23.658], [0.158, 1.067, 18.573], [0.31, 3.976, 22.133], [7.329, 9.393, 19.952], [9.355, 9.156, 17.95], [2.812, 1.372, 18.112], [5.564, 8.109, 21.847], [0.714, 7.919, 15.94], [2.06, 5.388, 21.652], [0.304, 6.658, 19.595], [0.313, 7.797, 17.895], [7.308, 2.534, 23.66], [7.31, 9.225, 22.128], [9.057, 2.863, 21.844], [9.119, 5.264, 19.474], [9.06, 8.109, 21.843], [0.309, 9.224, 22.129], [7.305, 0.092, 23.602], [0.337, 4.201, 20.05], [7.395, 0.569, 15.611], [0.263, 9.553, 20.095], [9.056, 1.388, 23.23], [5.559, 2.862, 21.846], [1.878, 0.214, 19.514], [5.562, 5.391, 21.654], [5.204, 1.79, 18.512], [1.894, 9.375, 17.994], [0.596, 0.4, 16.584], [1.553, 5.047, 15.517], [3.812, 0.089, 23.6], [2.062, 2.86, 21.841], [0.311, 2.532, 23.653], [9.022, 0.141, 19.426], [5.558, 0.14, 21.642], [3.811, 7.784, 23.658], [7.252, 4.162, 19.967], [2.061, 8.109, 21.843], [5.511, 4.15, 17.979], [5.562, 6.638, 23.24], [3.74, 9.642, 19.972], [0.251, 4.078, 16.914], [5.558, 1.385, 23.23], [0.575, 2.366, 16.044], [3.78, 4.091, 19.978], [0.302, 0.092, 23.6], [5.761, 0.227, 19.574], [7.484, 6.557, 19.28], [2.035, 5.43, 19.545], [5.38, 6.931, 17.748], [6.733, 2.41, 16.082], [7.462, 1.504, 19.89], [7.307, 5.342, 23.618], [9.059, 6.64, 23.24], [3.807, 2.532, 23.66], [3.811, 3.976, 22.134], [2.058, 0.137, 21.648], [6.54, 5.317, 15.342], [3.81, 5.342, 23.609], [7.681, 7.499, 15.919], [5.283, 9.502, 18.032], [5.706, 3.171, 13.463], [8.332, 5.778, 15.821], [2.229, 6.731, 17.811], [3.934, 0.052, 16.37], [8.977, 3.649, 18.078], [9.342, 4.312, 15.396], [3.682, 8.288, 16.201], [2.063, 4.061, 18.012], [9.411, 0.446, 15.54], [9.652, 6.023, 17.435], [2.105, 0.221, 15.419], [5.724, 3.706, 15.204], [9.804, 2.377, 14.182], [3.842, 6.666, 19.812], [2.277, 7.009, 15.813], [5.898, 9.827, 15.379], [7.257, 8.266, 17.946], [3.72, 3.063, 18.358], [5.525, 7.333, 15.273]]}, "structure_after_r2SCAN": {"cell_angstrom": [10.5, 10.5, 29.0], "elements": "O O Si O O O O Si O O O Si O O O Si O Si Si O O O O O O O Si O Si Si O O O Si O O Si O Si O Si O O O O Si O O Si O Si O O O O Si O O Si O O Si Si O O Si Si O Si Si O O O Hf O Hf O Hf Hf Hf Hf Hf O O O O O Hf O O O O O O O Hf O Hf O Hf O Hf O O Hf O Hf O Hf O O O Hf O O O O Hf O O O O O Hf O Hf Hf O O O Hf O Hf O O O O Hf O Hf O O O O O O Ga O Y O O O O O O O Ga Y O Ga O Y Ga Y", "tags": "01110110011110011111010011011001010100000110011000001100011110110000110111122212122222121112121122212221112212111122212212121121121111112222212111111111111111111111", "positions_angstrom": [[8.967, 6.445, 8.381], [10.088, 10.264, 12.766], [2.135, 2.84, 11.897], [5.073, 6.75, 9.948], [9.405, 0.626, 8.267], [8.588, 6.19, 12.68], [9.325, 4.992, 10.495], [9.169, 3.607, 6.512], [5.308, 5.463, 5.553], [4.607, 4.989, 11.849], [7.948, 8.799, 12.75], [7.645, 7.369, 12.092], [3.718, 7.726, 11.895], [7.286, 8.563, 8.144], [1.901, 3.538, 7.794], [0.896, 0.227, 11.953], [8.433, 0.11, 10.789], [2.023, 4.359, 9.19], [9.619, 10.371, 9.669], [2.935, 9.392, 9.888], [4.008, 9.13, 7.634], [3.614, 4.713, 9.314], [6.119, 5.39, 7.986], [0.86, 5.498, 9.054], [4.715, 10.287, 11.559], [7.825, 0.834, 13.41], [3.455, 10.267, 8.629], [7.058, 4.473, 11.552], [3.424, 9.264, 11.429], [6.698, 5.622, 6.434], [3.082, 10.198, 5.472], [0.519, 0.297, 10.374], [2.336, 0.606, 7.805], [8.488, 10.275, 12.398], [7.866, 4.524, 6.087], [1.031, 1.772, 12.504], [9.377, 0.523, 6.64], [7.292, 7.122, 6.078], [1.704, 3.716, 6.191], [3.676, 7.601, 5.338], [1.979, 0.696, 6.21], [2.15, 9.786, 12.287], [6.08, 7.046, 12.512], [3.804, 6.419, 7.518], [4.608, 0.813, 9.152], [2.875, 4.29, 14.669], [5.634, 2.47, 10.919], [8.884, 2.026, 6.188], [8.414, 7.812, 9.055], [9.402, 3.874, 8.097], [4.685, 5.792, 8.709], [0.396, 0.261, 6.062], [1.62, 3.633, 10.59], [2.511, 3.732, 13.171], [2.661, 4.949, 5.628], [9.754, 5.168, 9.002], [0.123, 4.007, 5.83], [9.334, 3.529, 12.583], [5.711, 3.724, 11.992], [3.549, 5.804, 14.598], [7.74, 7.478, 10.491], [7.172, 8.71, 6.51], [8.613, 4.725, 11.892], [3.223, 1.82, 11.294], [8.358, 9.813, 6.142], [4.127, 9.036, 6.017], [3.829, 6.07, 5.935], [2.122, 2.226, 5.634], [4.83, 6.569, 11.543], [4.628, 1.236, 10.742], [5.762, 9.239, 5.845], [9.675, 8.787, 9.322], [7.586, 0.202, 17.515], [7.038, 2.33, 18.14], [3.828, 3.268, 15.503], [3.726, 8.743, 21.949], [0.225, 4.862, 23.429], [1.973, 0.907, 23.053], [3.72, 7.663, 18.241], [7.222, 3.499, 21.959], [5.531, 5.11, 19.249], [1.974, 6.159, 23.057], [8.964, 4.91, 21.478], [7.226, 7.307, 23.484], [8.962, -0.341, 21.466], [0.224, 7.305, 23.48], [0.07, 0.653, 18.43], [0.224, 3.496, 21.955], [7.241, 8.97, 19.785], [9.227, 8.74, 17.823], [2.706, 0.996, 17.97], [5.477, 7.629, 21.669], [0.617, 7.595, 15.855], [1.973, 4.908, 21.474], [0.231, 6.217, 19.46], [0.236, 7.451, 17.826], [7.222, 2.054, 23.482], [7.224, 8.745, 21.95], [8.97, 2.383, 21.666], [9.025, 4.833, 19.325], [8.973, 7.629, 21.666], [0.223, 8.744, 21.951], [7.218, -0.388, 23.424], [0.249, 3.753, 19.851], [7.37, 0.203, 15.488], [0.198, 9.078, 19.895], [8.97, 0.908, 23.052], [5.472, 2.382, 21.668], [1.789, -0.189, 19.356], [5.475, 4.911, 21.476], [5.131, 1.326, 18.258], [1.815, 9.017, 17.828], [0.57, 0.052, 16.418], [1.496, 4.746, 15.426], [3.725, -0.391, 23.422], [1.976, 2.38, 21.663], [0.224, 2.052, 23.475], [8.94, -0.276, 19.266], [5.471, -0.34, 21.464], [3.724, 7.304, 23.48], [7.157, 3.701, 19.792], [1.974, 7.63, 21.665], [5.434, 3.718, 17.788], [5.476, 6.158, 23.062], [3.659, 9.213, 19.79], [0.188, 3.732, 16.798], [5.472, 0.905, 23.052], [0.487, 2.042, 15.912], [3.718, 3.636, 19.802], [0.216, -0.388, 23.422], [5.683, -0.195, 19.413], [7.37, 6.11, 19.196], [1.96, 5.021, 19.389], [5.3, 6.503, 17.617], [6.723, 2.058, 15.923], [7.356, 1.071, 19.738], [7.221, 4.862, 23.44], [8.973, 6.16, 23.062], [3.721, 2.052, 23.482], [3.724, 3.496, 21.956], [1.971, -0.343, 21.47], [6.511, 5.025, 15.285], [3.724, 4.862, 23.431], [7.619, 7.225, 15.76], [5.26, 9.066, 17.875], [5.609, 3.057, 13.412], [8.298, 5.509, 15.697], [2.145, 6.371, 17.689], [3.92, -0.283, 16.265], [8.89, 3.26, 17.9], [9.307, 4.04, 15.268], [3.608, 7.96, 16.092], [2.011, 3.684, 17.849], [9.38, 0.084, 15.383], [9.513, 5.702, 17.328], [2.096, -0.083, 15.285], [5.673, 3.421, 15.206], [9.676, 2.166, 14.092], [3.762, 6.233, 19.669], [2.186, 6.703, 15.706], [5.837, 9.503, 15.227], [7.195, 7.792, 17.849], [3.656, 2.655, 18.157], [5.471, 7.045, 15.157]]}, "run_times": ["melt and quench of 2 cells with the learned potential PET-MAD, 64 runs (164 atoms): 1,965 to 5,488 s each on 4 vCPUs (AMD EPYC, Intel Xeon).", "r²SCAN relaxation, 127 runs (164 atoms): 103 to 983 s each on 16 vCPUs (AMD EPYC, Intel Xeon).", "HSE06 single point, 4 runs (164 atoms): 441 to 606 s each on 16 vCPUs (AMD EPYC)."]}